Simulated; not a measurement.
{"formula": "K2InSb", "space_group": "Pbcm", "property": "relaxed structure and formation energy", "method": {"name": "r²SCAN+rVV10", "program": "dft"}, "notes": ["A learned potential took the relaxation's first steps, and DFT finished it. No distortion of lower symmetry was looked for, except any that an order of spins or orbitals brings, so the crystal may be unstable against one.", "The values with spin–orbit coupling rest on a further run, with no atom moved. All the others leave it out.", "The hull is built from a list of measured and predicted phases of these elements, in the same method. Most of those were relaxed by a learned potential and then loosely by DFT, which in a few left the potential's cell as it was.", "A label such as K1 counts that element's sites, in the structure's order.", "The formation energy is relative to bcc K, fcc In and rhombohedral Sb.", "Our list of phases has no other structure of this formula, so none was compared."], "caution": "Some of these results are doubtful; see the notes after them.", "structure": {"cell": {"a": 6.93, "b": 13.585, "c": 5.913}, "sites": [["K", "4d", 0.081, 0.1613, 0.25], ["K", "4d", 0.3271, 0.477, 0.25], ["In", "4c", 0.5794, 0.25, 0], ["Sb", "4d", 0.1799, 0.8946, 0.25]], "relaxed_in": "r²SCAN+rVV10", "before_relaxation": {"source": "a calculated one, made by putting other elements into a structure from the Materials Project or the Crystallography Open Database and relaxing it with the learned potential PET-OMat", "space_group": "Pbcm", "cell": {"a": 7.009, "b": 13.653, "c": 6.214}, "sites": [["K", "4d", 0.0819, 0.162, 0.25], ["K", "4d", 0.3267, 0.4763, 0.25], ["In", "4c", 0.5718, 0.25, 0], ["Sb", "4d", 0.1783, 0.8938, 0.25]]}}, "values": {"formation_energy_eV_per_atom": -0.505, "energy_above_hull_meV_per_atom": 6, "cohesive_energy_eV_per_atom": 2.33, "band_gap_eV": 0.0, "states_at_fermi_level_per_eV_per_atom": 0.06, "unenhanced_sommerfeld_coefficient_mJ_per_K2_per_mol_of_atoms": 0.15, "density_g_per_cm3": 3.76, "volume_Å3_per_atom": 34.8, "magnetic_order": "none", "formation_energy_with_spin_orbit_eV_per_atom": -0.506, "band_gap_with_spin_orbit_eV": 0.0, "states_at_fermi_level_with_spin_orbit_per_eV_per_atom": 0.08, "dimensions_of_bonding": 3, "is_polar": false, "nearest_neighbours_Å": {"In–In": 2.96, "In–Sb": 2.97, "K–Sb": 3.55}, "neighbours": {"K1": "4 Sb (2 at 3.55, 1 at 3.65 and 1 at 3.69 Å), 5 K (1 at 3.78, 2 at 3.81 and 2 at 3.90 Å) and 4 In (2 at 3.95 and 2 at 3.97 Å)", "K2": "4 Sb (2 at 3.58, 1 at 3.60 and 1 at 3.69 Å), 5 K (1 at 3.78, 2 at 3.86 and 2 at 3.90 Å) and 4 In (2 at 3.84 and 2 at 4.04 Å)", "In": "2 In at 2.96 Å, 2 Sb at 2.97 Å and 8 K at 3.84 to 4.04 Å [distorted icosahedron]", "Sb": "2 In at 2.97 Å (60° apart) and 8 K at 3.55 to 3.69 Å"}, "lowest_mixture_of_other_formulas": [{"formula": "K6InSb3", "space_group": "P1", "share_of_atoms": 0.577, "formation_energy_eV_per_atom": -0.58, "structure_is_by_analogy": true}, {"formula": "K3InSb2", "space_group": "Ibam", "share_of_atoms": 0.231, "formation_energy_eV_per_atom": -0.564, "structure_is_by_analogy": true}, {"formula": "KIn4", "space_group": "I4/mmm", "share_of_atoms": 0.192, "formation_energy_eV_per_atom": -0.237, "structure_is_from": "the Materials Project"}], "energy_above_that_mixture_meV_per_atom": 6}, "notes_on_the_results": {"notes": ["The states at the Fermi level are averaged over about 0.1 eV. Its bands overlap so little that this average may be what gives it most of them, so they and the Sommerfeld coefficient are only rough.", "No moments survive from a start with parallel spins.", "Any gap is under 0.05 eV, as the valence and conduction bands touch or nearly do. They are at most 0.03 eV apart.", "With spin–orbit coupling it has no gap, as the valence and conduction bands overlap by at least 0.02 eV.", "Its bands, in r²SCAN+rVV10, touch or overlap only slightly, and that functional can close a real gap."], "on_the_method": {"known_error": "On compounds with a large volume per atom in our tests, it missed measured formation enthalpies by 0.06 eV per atom and volumes by 1.7% on average. Its competing phases and elements may have used any of our builds. Put on one zero, their energies agreed within 0.13 meV per atom in nine of ten, but about one magnetic run in fifty ended in another state."}}, "run_times": {"relaxation_and_ground_state": ["The learned potential PET-MAD, first guess at the structure, which DFT may not use (16 atoms): 11 s on 4 vCPUs (AMD EPYC).", "r²SCAN+rVV10 single point, 2 runs (16 atoms): 11 s (60 k-points, light settings) and 17 s (18 k-points, spin-polarised) on 4 vCPUs (AMD EPYC).", "r²SCAN+rVV10 single point, 2 runs (16 atoms): 8 s (60 k-points, spin-polarised, light settings) and 10 s (168 k-points) on 16 vCPUs (AMD EPYC).", "r²SCAN+rVV10 relaxation (16 atoms, 64 k-points, 7 steps): 27 s on 16 vCPUs (Intel Xeon).", "r²SCAN+rVV10 single point with band energies, 2 runs (16 atoms, 80 k-points): 16 s (bands at 29 k-points) and 27 s (bands at 104 k-points) on 16 vCPUs (Intel Xeon).", "r²SCAN+rVV10 single point with density of states (16 atoms, 75 k-points, 600-point k-mesh for the density of states): 52 s on 16 vCPUs (Intel Xeon).", "r²SCAN+rVV10+SOC single point with density of states (16 atoms, 75 k-points, 600-point k-mesh for the density of states): 11 min on 16 vCPUs (AMD EPYC).", "r²SCAN+rVV10+SOC single point with band energies (16 atoms, 75 k-points, bands at 12 k-points): 16 s on 16 vCPUs (AMD EPYC).", "Together these used 3.8 vCPU-hours."]}}